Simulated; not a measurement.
{"formula": "ZnAl2TeSe3", "space_group": "P1", "property": "Seebeck coefficient against doping and temperature", "of": {"carriers": "electrons"}, "method": {"name": "Boltzmann equation at a constant relaxation time, on r²SCAN's bands with spin–orbit coupling and without rVV10", "program": "The DFT code and BoltzTraP2 26.3.1", "known_error": "In our only tests with gaps over 1 eV in r²SCAN, on three oxides and TiCoSb, whose gaps reach 2.2 eV, it fell short of all 14 measured coefficients, typically by a third."}, "notes": ["BoltzTraP2 interpolated the bands from 688 k-points that symmetry leaves distinct, and misses further points near the edges by about 1 meV.", "Each mass is that of one parabolic band with as many electrons and the same conductivity or Seebeck coefficient.", "The values without an axis are for grains of all orientations side by side. In so low a symmetry the axes are the conductivity's principal ones, which are found anew at each doping and temperature.", "While one sign of carrier conducts, the coefficient depends on how the relaxation time changes with energy, and not on its length. The second set of values has scattering in proportion to the density of states, which in doped crystals missed measurements by more, nearly always falling short, and sometimes had the wrong sign.", "Doping only moves the Fermi level in the static crystal's bands, which is crude at 10²¹ per cm³. Phonon drag and polarons are left out, and whether the crystal can be so doped or so heated isn't calculated.", "The remaining notes are on the crystal's structure and ground state.", "The gap in r²SCAN+rVV10 is typically 20 to 30% too narrow, by our tests."], "caution": "Some of these results are doubtful; see the notes after them.", "structure": {"cell": {"a": 5.656, "b": 5.677, "c": 6.763, "alpha": 113.44, "beta": 113.76, "gamma": 91.06}, "sites": [["Zn", "1a", 0, 0, 0], ["Al", "1a", 0.2241, 0.7376, 0.4853], ["Al", "1a", 0.4845, 0.5175, 0.0025], ["Te", "1a", 0.618, 0.1393, 0.7199], ["Se", "1a", 0.1069, 0.6142, 0.7402], ["Se", "1a", 0.377, 0.3851, 0.2583], ["Se", "1a", 0.8605, 0.882, 0.2575]], "relaxed_in": "r²SCAN+rVV10", "starting_structure": "a calculated one from the Open Quantum Materials Database"}, "values": {"net_doping_per_cm3": [1e+18, 1e+19, 1e+20, 1e+21], "seebeck_coefficient_microvolt_per_K": {"300 K": [-326, -151, -62, null], "600 K": [-445, -258, -124, null], "900 K": [-533, -341, -185, null]}, "seebeck_coefficient_with_scattering_by_density_of_states_microvolt_per_K": {"300 K": [-267, -96, -23, null], "600 K": [-359, -171, -43, null], "900 K": [-423, -230, -74, null]}, "seebeck_coefficient_by_axis_microvolt_per_K": {"best conducting": {"300 K": [-330, -154, -63, null], "600 K": [-447, -260, -122, null], "900 K": [-531, -338, -178, null]}, "second": {"300 K": [-322, -146, -57, null], "600 K": [-434, -247, -118, null], "900 K": [-526, -334, -191, null]}, "third": {"300 K": [-326, -152, -66, null], "600 K": [-451, -265, -135, null], "900 K": [-547, -355, -194, null]}}, "conductivity_over_relaxation_time_1e18_per_ohm_m_s": {"300 K": [0.11, 1.0, 8.8, null], "600 K": [0.097, 0.95, 8.5, null], "900 K": [0.088, 0.87, 8.0, null]}, "conductivity_over_relaxation_time_by_axis_1e18_per_ohm_m_s": {"best conducting": {"300 K": [0.16, 1.5, 14, null], "600 K": [0.15, 1.5, 13, null], "900 K": [0.14, 1.3, 12, null]}, "second": {"300 K": [0.093, 0.88, 6.6, null], "600 K": [0.08, 0.77, 6.3, null], "900 K": [0.069, 0.68, 6.0, null]}, "third": {"300 K": [0.069, 0.66, 6.0, null], "600 K": [0.064, 0.63, 6.0, null], "900 K": [0.061, 0.6, 5.8, null]}}, "fermi_level_above_the_conduction_band_bottom_eV": {"300 K": [-0.03, 0.05, 0.22, null], "600 K": [-0.12, 0.01, 0.2, null], "900 K": [-0.25, -0.07, 0.16, null]}, "conductivity_mass_in_electron_masses": {"300 K": [0.26, 0.27, 0.32, null], "600 K": [0.29, 0.3, 0.33, null], "900 K": [0.32, 0.32, 0.35, null]}, "seebeck_mass_in_electron_masses": {"300 K": [0.27, 0.29, 0.46, null], "600 K": [0.34, 0.36, 0.51, null], "900 K": [0.45, 0.47, 0.6, null]}, "highest_power_factor_over_relaxation_time_1e10_W_per_m_K2_s": {"300 K": 8.2, "600 K": 30, "900 K": 59}, "doping_at_that_power_factor_per_cm3": {"300 K": 8e+20, "600 K": 8e+20, "900 K": 1e+21}, "seebeck_coefficient_at_that_power_factor_microvolt_per_K": {"300 K": -40, "600 K": -75, "900 K": -101}, "with_a_coefficient_of_at_least_100_microvolt_per_K": {"highest_power_factor_over_relaxation_time_1e10_W_per_m_K2_s": {"300 K": 2.7, "600 K": 17}, "doping_at_that_power_factor_per_cm3": {"300 K": 3e+19, "600 K": 2e+20}, "seebeck_coefficient_at_that_power_factor_microvolt_per_K": {"300 K": -101, "600 K": -100}}, "gap_of_these_bands_eV": 2.34}, "ground_state": {"method": "r²SCAN+rVV10", "program": "dft", "energy_above_hull_meV_per_atom": 14, "magnetic_order": "none"}, "notes_on_the_results": {"notes": ["The bands have a gap of 2.34 eV, against a gap of 2.43 eV without spin–orbit coupling.", "Within 0.3 eV of their bottom, the conduction bands have minima at Γ (one valley) and at the zone-boundary point k = (0.5, 0.5, −0.5) (one valley, 0.13 eV higher). Here k is in the reciprocal axes of the conventional cell. Valleys with a barrier of under 15 meV between them count as one.", "A null Seebeck coefficient at one doping is where the Fermi level would lie over 0.5 eV beyond the gap, which wasn't calculated.", "The highest power factor is sought among the dopings of 10¹⁷ to 10²¹ per cm³ that give the coefficient the carriers' own sign, and leave the Fermi level within 0.5 eV of the gap. At 300, 600 and 900 K it is still rising at one of those limits. At 300 and 600 K its coefficient is under 100 μV/K in size, so the carriers' own conduction of heat would leave a poor thermoelectric."]}, "run_times": {"this_property": ["r²SCAN single point (7 atoms, 4×4×4 k-mesh): 10 s on 4 vCPUs (AMD EPYC).", "r²SCAN single point (7 atoms, 294 k-points): 16 s on 16 vCPUs (AMD EPYC).", "r²SCAN single point with band energies (7 atoms, 4×4×4 k-mesh, bands at 203 k-points): 18 s on 16 vCPUs (AMD EPYC).", "r²SCAN single point with band energies (7 atoms, 4×4×4 k-mesh, bands at 15 k-points): 12 s on 4 vCPUs (AMD EPYC).", "r²SCAN+SOC single point with band energies, 3 runs (7 atoms, 4×4×4 k-mesh): from 44 s (bands at 304 k-points) to 77 s (bands at 268 k-points) on 16 vCPUs, summing to 2.9 min.", "BoltzTraP2, band interpolation and Boltzmann transport (7 atoms, 16 bands, 688 irreducible k-points): 15 s on 4 vCPUs (AMD EPYC).", "BoltzTraP2, band interpolation and search for valleys (7 atoms, 16 bands, 688 irreducible k-points): 12 s on 4 vCPUs (AMD EPYC).", "Together these used 58 vCPU-minutes."]}}